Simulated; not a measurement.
{"film": "amorphous In–Zn oxide (In:Zn = 1:5)", "defect": "two added H, from a split H₂", "method": "Plane-wave PAW DFT in VASP 6.6.1, with the potentials In_d, Ga_d_GW, Zn, O and H, at 450 eV, in a periodic amorphous cell of about 72 metal atoms, made self-consistent at the one k-point (¼, ¼, ¼). Each run begins with a rough one in PBEsol, which in a charged cell gives a BRMIX warning, as it starts from neutral atoms. Every run is a single point at a structure that r²SCAN relaxed in our DFT code, in a cell that a learned potential had quenched. A defect's structure is a minimum from a search about one site. It needn't be the lowest there, nor its charge the stable one. The cell has one defect for about 100 O, and a uniform background cancels any charge. Its O are matched to the perfect film's by the least movement, which also names any vacant site, and a distance from the defect is from the nearest of that site and its H. r²SCAN and LAK are meta-GGAs, and HSE06 is a screened hybrid. A shift is a core electron's binding energy, as XPS sees it, less its element's mean in the perfect cell. An initial-state shift has no hole, and is that of the depth of r²SCAN's 1s level, for the metals too. A shift with the hole comes from the cost in total energy of taking an electron from one atom's O 1s, In 3d, Ga 2p or Zn 2p shell and out of the cell, while the valence electrons relax, without spin, and the atoms and the other core electrons are held. That cost less the 1s level's depth is set against its mean over eight O, or two atoms of that metal, drawn at random from the perfect cell, and the difference is added to the initial-state shift. A defect's cell is aligned with the perfect one on the levels of the half of the atoms that lie furthest from the defect. The atoms described are any hydroxyl's O, the nearest metal to any H on metal and, where electrons are trapped, the nearby metal or pair of metals whose spheres gain most s electrons in r²SCAN. Beside an H, those must also match the metals that hold the electrons in our DFT code. If that leaves no O or no metal, the most changed one is added, which is that within 4 Å whose 1s level the defect moves most, up or down. In, Ga and Zn count as bonded to O within 2.65, 2.35 and 2.5 Å, and to H within 2.45, 2.2 and 2.25, and H to O within 1.3.", "film's_making": "The film is modelled by 6 cubic, periodic and stoichiometric cells of 150 atoms, with no surface and no hydrogen of their own. A learned potential cooled each from a melt, at 30 K/ps from 1,900 to 700 K, at no pressure. Most compositions were cooled more slowly, but those like this one then tend to crystallise. 2 more of this film's cells were dropped for beginning to crystallise. r²SCAN relaxed the cells to zero pressure, though a cube keeps a shear stress of about 1 GPa, and aged them: it put a vacancy (neutral, and +2) or a proton at each O, or a hydride beside each metal atom, relaxed, undid that and relaxed again, and kept any form that was over 0.04 eV lower with no O–O or metal–metal bond. A wider search can still find lower ones. A sputtered or ALD film isn't made so, and its structure may differ.", "known_errors": "An initial-state shift can have the wrong sign beside a defect: in our first 450 or so defects, r²SCAN's hole added 0.4 to 1.0 eV at a hydroxyl, and took 0.3 to 1.0 eV from a metal with trapped electrons, 0.2 ± 0.1 from a hydride's metal and 0.1 ± 0.2 from an O beside a vacancy. Beside a charged defect that was alone, with no free carriers, the shifts would be roughly 0.2 eV higher for each positive charge and lower for each negative one, which can be 100% of them, and that isn't added. The few drawn atoms leave the zero of the shifts with a hole unsure by about 0.04 eV, or 8% of a shift of 0.5 eV. In five defects' cells, a cutoff of 600 eV or four k-points moved r²SCAN's shifts by at most 0.01 eV, or 2% of their mean size. Between gases, such shifts were within about 5% of those of PySCF with all electrons, though each metal had only two or three gases. No larger cell was tried, and no second code has repeated a film.", "lab_check": "Against hydroxyls' measured O 1s shifts in eight crystalline hydroxides and oxyhydroxides, r²SCAN's were 14% (0.16 eV) off on average, mostly too small, which passes our bar of 25%. LAK's and HSE06's were 12% off. In amorphous InGaZnO₄, ZnGa₂O₄ and ZnAl₂O₄, seven separations of O 1s from a metal's line, less the same in that metal's own oxide, were 92% (0.23 eV) off in r²SCAN, which misses that bar, though the sources themselves scatter by 0.1 to 0.3 eV. The shifts of metal–metal bonds in GaSe and InSe had the right sign and were 33% too small, but are too few for a test. No shift at a vacancy or a hydride was checked.", "series": "XPS shifts: split H₂ molecules in amorphous In–Zn oxide (In:Zn = 1:5)", "cell": {"name": "cell 6, site 131", "atoms_with_no_defect": "In12 Zn60 O78", "side_Å": 12.22, "film's_density_g/cm³": 5.92}, "charge": "0", "hydrogen_is": "one H on metal and a hydroxyl", "atoms_within_4_Å_of_the_defect_or_described_below,_by_their_numbers_in_this_cell,_xyz_in_Å": "H 150: 0.00 0.00 0.00; H 151: -0.10 1.48 0.39; O 131: -0.10 2.45 0.22; Zn 27: -1.09 -0.87 -0.95; Zn 36: 0.97 -0.90 1.10; Zn 70: -1.48 2.39 -1.24; Zn 69: 1.82 2.89 0.34; Zn 26: -1.56 3.39 1.34; O 130: -0.52 -1.99 1.75; O 147: 2.20 -1.61 -0.26; O 79: -2.15 0.60 -1.73; O 135: 1.58 2.66 2.39; Zn 22: -0.03 1.83 3.25; O 138: -2.86 2.54 0.21; O 127: -0.27 -1.58 -2.56; O 99: -1.13 0.21 3.01; Zn 59: 1.63 -1.67 -2.06; O 115: -2.72 -1.53 -0.05; O 125: 2.49 -0.26 2.12; Zn 16: -2.42 -1.28 1.89; O 78: 0.69 2.92 -2.51; O 124: 3.21 1.84 -0.59; Zn 25: 3.50 -0.08 -0.55; O 74: 2.05 0.14 -2.93; O 107: -1.81 2.90 3.20; In 2: -3.80 0.54 -0.42; Zn 55: -0.28 -1.53 3.63; Zn 43: 0.40 -0.16 -3.93", "atoms": [{"line": "O 1s of atom 131", "is": "a hydroxyl's O", "neighbours_(and_how_many_O_each_metal_has)": "Zn at 1.98 Å (4 O), Zn at 2.01 Å (4 O), Zn at 2.07 Å (4 O); H at 0.982 Å", "from_the_defect_Å": 0.98, "in_the_perfect_film": "Zn at 1.88 Å (4 O), Zn at 1.90 Å (4 O), Zn at 1.94 Å (4 O)", "moved_from_there_Å": 0.23, "initial-state_shift_in_r²SCAN_eV": 1.18, "of_which_the_change_from_the_perfect_film_eV": 1.86, "shift_with_the_hole_eV": {"r²SCAN": 1.9, "LAK": 2.03, "HSE06": 1.96}}, {"line": "Zn 2p of atom 27", "is": "the nearest metal to an H on metal", "neighbours": "O at 1.94, 1.97 and 1.97 Å; H at 1.69 Å; nearest metal Zn at 2.90 Å", "from_the_defect_Å": 1.69, "in_the_perfect_film": "O at 1.96, 2.00, 2.00 and 2.04 Å; nearest metal Zn at 2.98 Å", "moved_from_there_Å": 0.42, "initial-state_shift_in_r²SCAN_eV": 0.36, "of_which_the_change_from_the_perfect_film_eV": 0.23, "shift_with_the_hole_eV": {"r²SCAN": 0.12, "LAK": 0.08, "HSE06": 0.12}}], "other_atoms_within_4_Å": {"columns": "the atom (and its neighbours), its distance from the defect in Å, its initial-state shift in r²SCAN, and the change in that from the perfect film, in eV", "rows": ["Zn 36 (3 O and 1 H, was 3 O) 1.72 0.24 -0.41", "Zn 70 (4 O) 2.32 0.00 0.41", "Zn 69 (4 O) 2.39 0.49 0.54", "Zn 26 (4 O) 2.59 0.14 0.42", "O 130 (Zn4) 2.69 -0.35 -0.65", "O 147 (Zn4) 2.74 -0.03 0.00", "O 79 (InZn3) 2.82 -0.13 -0.01", "O 135 (InZn3) 2.87 0.74 0.28", "Zn 22 (4 O) 2.89 0.19 0.14", "O 138 (InZn3) 2.97 -0.46 0.18", "O 127 (Zn4) 3.02 0.23 0.01", "O 99 (InZn3) 3.09 -0.17 -0.30", "Zn 59 (4 O) 3.11 -0.08 0.03", "O 115 (In2Zn2) 3.12 0.04 0.25", "O 125 (In2Zn) 3.28 -0.42 -0.14", "Zn 16 (5 O) 3.33 0.13 -0.18", "O 78 (In2Zn) 3.34 -0.19 0.09", "O 124 (InZn3) 3.47 0.56 0.25", "Zn 25 (4 O) 3.54 0.03 0.10", "O 74 (InZn3) 3.58 -0.39 0.04", "O 107 (InZn3) 3.59 0.03 0.07", "In 2 (6 O) 3.86 0.20 0.20", "Zn 55 (4 O, was 3 O) 3.94 0.02 -0.87", "Zn 43 (4 O) 3.95 -0.02 -0.07"]}, "initial-state_shifts_in_r²SCAN_of_the_cell's_77_O_other_than_a_hydroxyl's": {"mean_change_from_the_perfect_film_of_the_13_within_4_Å_eV": 0.0, "greatest_eV": {"here": 0.74, "at_the_same_sites_in_the_perfect_film": 0.56}, "number_over_+0.8_eV": {"here": 0, "at_the_same_sites_in_the_perfect_film": 0}}, "mean_seconds_for_one_hole_on_16_vCPUs,_with_the_last_two_starting_from_r²SCAN's_orbitals": {"the start in PBEsol": 185, "r²SCAN": 289, "LAK": 546, "HSE06": 2156}, "run_times": ["r²SCAN ground state, with core levels and field gradients, in VASP, 2 runs (150 to 152 atoms): 448 to 516 s each on 16 vCPUs (AMD EPYC).", "single points with a core hole in r²SCAN, then LAK, then HSE06, in VASP, 2 runs (152 atoms): 2,577 to 3,782 s each on 16 vCPUs (AMD EPYC).", "LAK ground state, with core levels and field gradients, in VASP (152 atoms): 546 s on 16 vCPUs (AMD EPYC).", "HSE06 ground state, with core levels and field gradients, in VASP (152 atoms): 3,074 s on 16 vCPUs (AMD EPYC)."]}